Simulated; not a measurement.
{"subject": "A step of wet etching: the Ge–H bond of GeH(GeH₃)F–H, attacked in water by H₂O₂, as an oxidant, with 3 further water molecules", "context": "The cluster is a free molecule that stands for one site of germanium, with no lattice to hold it. The etchant is met in peroxide baths. Clusters and etchants are crossed systematically, so this needn't be a workable etch, and one step's rate isn't a film's etch rate.", "cluster_smiles": "[F][GeH:1]([GeH3])[H:2]", "etchant_smiles": "[OH:3][OH:4]", "numbered_atoms": "1 is the centre, 2 leaves it, and 3 or an atom like it attacks, and parts from 4. Protons on N, O, S and halogens are free to move, so the names are of the starting forms.", "total_charge": 0, "method": {"search": "A learned potential (OrbMol-v2), with a correction for the solvent that we fitted to DFT, searched at random for the complexes, intermediates and saddles, with protons passing directly or by way of the other molecules. It kept only paths on which the named etchant breaks the named bond, though a water may bind the centre too, and which leave the cluster's other bonds whole. So an attack by another of the molecules, on another bond or on a capping group may be faster. Most of that search ran on a quicker network that we taught to copy the potential, which then refined the lowest. All structures are closed shells, so no path by way of radicals, or of the solid's own electrons and holes, was searched.", "structures_and_vibrations": "B3LYP-D4 in PySCF, in a C-PCM continuum of water with SMD's radii (but at least 2 Å for metals), then converged the lowest candidates, followed each saddle downhill to both its ends by relaxations in short steps, and gave the vibrations, by differences of its forces. Its basis is def2-SVP on H to F, and def2-TZVP on heavier atoms without the main groups' f functions, with diffuse functions on N, chalcogens and halogens. Every structure, vibration and energy here is from DFT or beyond. ", "energies": "Final energies are single points by PySCF, in the def2-TZVPD basis with density fitting, in SMD's continuum of water at 25 °C, with SMD18's radii for Br and I and at least 2 Å for each metal. Elements past Kr have def2's scalar-relativistic core potentials, and there is no other relativity, no spin–orbit coupling and no counterpoise correction. The second continuum is C-PCM, with 1.2 times the van der Waals radii (1.32 Å for H, and at least 2.4 Å for metals) and no surface tensions. The values in a vacuum are on the same structures. There most ions with two or more negative charges don't bind their last electrons, which only the basis holds in. CCSD(T) is a composite estimate of its basis limit in a vacuum, with ωB97M-V's solvation energy added: Hartree–Fock in quadruple zeta, MP2's correlation extrapolated from triple and quadruple zeta (both by PySCF), and Psi4's DLPNO-CCSD(T) less its local MP2 in triple zeta, with its normal cut-offs, but for a tight one on pairs and looser ones on triples. The bases are jun-cc-pV(n+d)Z for H, B to F and Al to Cl, cc-pwCVnZ for the d block, and aug-cc-pwCVnZ less its highest diffuse shell for the heavier p block, with core potentials from Cu on. The d block's outer cores and the heavier p block's d shells are correlated, and other cores are frozen. On 14 small reactions of ours, the local approximation was 0.014 eV (0.6% of their mean size) from canonical CCSD(T) on average, and at most 0.04 eV (3%), and bound every complex a little too weakly.", "charges_and_bond_orders": "Charges, Wiberg's bond orders (both in intrinsic atomic orbitals) and frontier levels are ωB97M-V's in SMD. Atoms are numbered by their lines in that point's own structure, and angles are in degrees.", "free_energies": "A free energy adds to each method's energy the zero-point and thermal terms of a rigid rotor and harmonic oscillator, with Grimme's free-rotor entropy for soft modes, at 1 mol/L. Each state is the lowest arrangement that was found for it, with no symmetry number or entropy of conformers, so values are for one bond. Changes of conformer and of hydrogen bonds, the moves of protons away from an intermediate's centre or within the reactants' and products' complexes, and a metal's uptake of water are all taken to be fast.", "barriers_and_rates": "The barrier is the largest rise in free energy along the path, from the separate reactants, their complex, or any intermediate that is reached before that rise's top. B3LYP-D4, with estimated thermal terms, judges which minima off the path are so reached. But where such a minimum seemed deep enough to raise the barrier, and its way in lay within about 30 kJ/mol of that top, ωB97M-V at 25 °C settles it for all methods. Every method's barrier is along the path that is lowest by ωB97M-V, which needn't be its own lowest. Rates are Eyring's, with no tunnelling or recrossing. The continuum is that of pure water at 25 °C at every temperature, which is a rough stand-in for a hot or concentrated bath, and its own entropy is counted in the energy. Bringing molecules together costs a gas's entropy here, so a barrier from the separate reactants probably grows too fast with temperature, by roughly 15 kJ/mol in 100 K, and these rates give no reliable activation energy."}, "known_errors": "These calculations missed their check against measurements, in every method. On 31 measured rates of molecules in water, ωB97M-V's barriers are 13 kJ/mol (17%) off on average, which is over a hundredfold in rate. It orders 49 of 53 clearly different pairs of molecules' rates rightly, but its differences are about as far off as the measured ones are large. Against 19 etch rates of Si, Ge and their compounds, each taken as one site's barrier, it's 27 kJ/mol (30%) off, and orders only 16 of 21 clear pairs rightly, so it doesn't predict selectivities. Its 22 activation energies are 30 kJ/mol (51%) too low on average. No molecule tested an oxidation, fluoride's attack on Si, or any bond of Si or Ge but Si–O, and nothing tested HfO₂, ZrO₂, a low-k film or any III–V compound but AlN. For bonds of Ge, ωB97M-V rightly makes SiGe slower than Si in TMAH, but with a barrier 40 kJ/mol (46%) too high. That of Ge in H₂O₂ is 57 (83%) too high, which wrongly makes it slower than Si there, though it really etches far faster. In our oxidations by peroxides, ωB97M-V is on average 14 kJ/mol (about 12% of the barrier) above CCSD(T) at 100 highest saddles whose O–O is over 1.7 Å, by up to 49, but on average level with it at 292 shorter ones. So a barrier with a long O–O is probably too high, and its choice between two mechanisms with unlike O–O lengths is unreliable. The products' complex is the lowest oxidised form that was found, which may lie further steps beyond the last saddle. In our own tests, three new searches in place of the one, with an earlier and less thorough way of following them up, moved 102 barriers by 4 kJ/mol (6%) on average, 13 of them by over 10, and by at most 26. Converging and vibrating the structures again in a triple-zeta basis on every atom moved 21 smaller cases' barriers by 1.2 kJ/mol (1.4%) on average, and by at most 4. The forces leave out the grid's response. Adding it, on a finer grid, moved 34 structures' free energies by 0.3 kJ/mol on average (0.4% of a typical barrier), and by at most 3.", "separate_reactants": {"about": "The zero of every level is the cluster alone at 1 mol/L, and the etchant together with its waters at 1 mol/L, each in the continuum.", "cluster": {"centre": "Ge2", "centre's_charge": 0.77, "centre's_neighbours": [{"atoms": "Ge2–H4", "group": "H, which leaves", "length_ang": 1.54, "bond_order": 0.94, "charge": -0.1}, {"atoms": "Ge2–F1", "group": "F", "length_ang": 1.819, "bond_order": 0.58, "charge": -0.62, "hydrogen_bonds_accepted": 0, "angle_from_the_leaving_atom": 103}, {"atoms": "Ge2–Ge3", "group": "GeH₃", "length_ang": 2.436, "bond_order": 0.97, "charge": 0.28, "angle_from_the_leaving_atom": 116}, {"atoms": "Ge2–H5", "group": "H", "length_ang": 1.54, "bond_order": 0.94, "charge": -0.1, "angle_from_the_leaving_atom": 111}], "highest_filled_eV": -9.987, "lowest_empty_eV": 1.102}, "etchant_with_its_waters": {"molecules": "H₂O₂ + 3 H₂O", "highest_filled_eV": -10.452}}, "mechanism": "oxidation in several steps", "lowest_path_found": [{"point": "the reactants' complex", "molecules": "Ge₂H₅F + H₂O₂ + 3 H₂O", "free_energy_at_25_C_kJ_per_mol": {"ωB97M-V": 26.4, "PBE0-D3(BJ)": 28.3, "r²SCAN-D4": 24.9, "LC-ωPBE-D3(BJ)": 28.3, "ωB97M-V in C-PCM": 26.1}, "energy_without_thermal_terms_by_ωB97M-V_kJ_per_mol": -28.9, "centre": "Ge2", "centre's_charge": 0.73, "centre's_neighbours": [{"atoms": "Ge2–H4", "group": "H, which leaves", "length_ang": 1.533, "bond_order": 0.94, "charge": -0.1}, {"atoms": "Ge2–F1", "group": "F", "length_ang": 1.853, "bond_order": 0.52, "charge": -0.65, "hydrogen_bonds_accepted": 0, "angle_from_the_leaving_atom": 99}, {"atoms": "Ge2–Ge3", "group": "GeH₃", "length_ang": 2.434, "bond_order": 0.97, "charge": 0.27, "angle_from_the_leaving_atom": 119}, {"atoms": "Ge2–H10", "group": "H", "length_ang": 1.537, "bond_order": 0.94, "charge": -0.1, "angle_from_the_leaving_atom": 114}]}, {"point": "saddle 1", "what": "Between the two ends of its descents, Ge2–O5 forms, H14 moves from O5 to O8 and H18 moves from O8 to O7.", "unstable_mode_per_cm": "443i", "that_mode_mostly_changes": ["O8–H18", "O7–H18"], "free_energy_at_25_C_kJ_per_mol": {"ωB97M-V": 66.0, "PBE0-D3(BJ)": 59.8, "r²SCAN-D4": 45.9, "LC-ωPBE-D3(BJ)": 63.5, "ωB97M-V in C-PCM": 73.2}, "energy_without_thermal_terms_by_ωB97M-V_kJ_per_mol": 16.0, "note": "By ωB97M-V, with the thermal terms, it lies under a neighbouring minimum, and so is no barrier from that side.", "centre": "Ge2", "centre's_charge": 0.7, "centre's_neighbours": [{"atoms": "Ge2–H4", "group": "H, which leaves", "length_ang": 1.538, "bond_order": 0.94, "charge": -0.1}, {"atoms": "Ge2–F1", "group": "F", "length_ang": 2.034, "bond_order": 0.33, "charge": -0.67, "hydrogen_bonds_accepted": 1, "angle_from_the_leaving_atom": 92}, {"atoms": "Ge2–Ge3", "group": "GeH₃", "length_ang": 2.44, "bond_order": 0.95, "charge": 0.24, "angle_from_the_leaving_atom": 119}, {"atoms": "Ge2–O5", "group": "O(O)", "length_ang": 2.048, "bond_order": 0.42, "charge": -0.52, "hydrogen_bonds_accepted": 1, "angle_from_the_leaving_atom": 95}, {"atoms": "Ge2–H10", "group": "H", "length_ang": 1.539, "bond_order": 0.92, "charge": -0.12, "angle_from_the_leaving_atom": 115}], "other_changing_bonds": [{"atoms": "O5–H14", "length_ang": 1.555, "bond_order": 0.18}, {"atoms": "O7–H18", "length_ang": 1.158, "bond_order": 0.47}, {"atoms": "O8–H14", "length_ang": 1.026, "bond_order": 0.66}, {"atoms": "O8–H18", "length_ang": 1.269, "bond_order": 0.37}]}, {"point": "intermediate 1", "what": "an adduct", "molecules": "Ge₂H₆O₂F⁻ + H₃O⁺ + 2 H₂O", "free_energy_at_25_C_kJ_per_mol": {"ωB97M-V": 72.4, "PBE0-D3(BJ)": 68.1, "r²SCAN-D4": 55.1, "LC-ωPBE-D3(BJ)": 70.7, "ωB97M-V in C-PCM": 79.2}, "energy_without_thermal_terms_by_ωB97M-V_kJ_per_mol": 15.6, "centre": "Ge2", "centre's_charge": 0.7, "centre's_neighbours": [{"atoms": "Ge2–H4", "group": "H, which leaves", "length_ang": 1.54, "bond_order": 0.94, "charge": -0.1}, {"atoms": "Ge2–F1", "group": "F", "length_ang": 2.056, "bond_order": 0.32, "charge": -0.68, "hydrogen_bonds_accepted": 1, "angle_from_the_leaving_atom": 91}, {"atoms": "Ge2–Ge3", "group": "GeH₃", "length_ang": 2.44, "bond_order": 0.96, "charge": 0.23, "angle_from_the_leaving_atom": 118}, {"atoms": "Ge2–O5", "group": "O(O)", "length_ang": 2.023, "bond_order": 0.45, "charge": -0.53, "hydrogen_bonds_accepted": 1, "angle_from_the_leaving_atom": 95}, {"atoms": "Ge2–H10", "group": "H", "length_ang": 1.539, "bond_order": 0.92, "charge": -0.12, "angle_from_the_leaving_atom": 117}]}, {"point": "saddle 2", "what": "Between the two ends of its descents, H4–O6 forms, Ge2–H4 breaks and O5–O6 breaks.", "unstable_mode_per_cm": "742i", "that_mode_mostly_changes": ["H4–O6"], "free_energy_at_25_C_kJ_per_mol": {"ωB97M-V": 144.0, "PBE0-D3(BJ)": 130.3, "r²SCAN-D4": 101.1, "LC-ωPBE-D3(BJ)": 163.8, "ωB97M-V in C-PCM": 153.7}, "energy_without_thermal_terms_by_ωB97M-V_kJ_per_mol": 91.2, "centre": "Ge2", "centre's_charge": 0.83, "centre's_neighbours": [{"atoms": "Ge2–H4", "group": "H, which leaves", "length_ang": 1.618, "bond_order": 0.66, "charge": -0.04}, {"atoms": "Ge2–F1", "group": "F", "length_ang": 1.883, "bond_order": 0.47, "charge": -0.66, "hydrogen_bonds_accepted": 0, "angle_from_the_leaving_atom": 92}, {"atoms": "Ge2–Ge3", "group": "GeH₃", "length_ang": 2.433, "bond_order": 0.96, "charge": 0.25, "angle_from_the_leaving_atom": 121}, {"atoms": "Ge2–O6", "group": "O(O)", "length_ang": 2.034, "bond_order": 0.44, "charge": -0.51, "hydrogen_bonds_accepted": 1, "angle_from_the_leaving_atom": 53}, {"atoms": "Ge2–H10", "group": "H", "length_ang": 1.537, "bond_order": 0.92, "charge": -0.1, "angle_from_the_leaving_atom": 115}], "other_changing_bonds": [{"atoms": "H4–O6", "length_ang": 1.665, "bond_order": 0.22}, {"atoms": "O5–O6", "length_ang": 1.717, "bond_order": 0.64}]}, {"point": "the products' complex", "molecules": "Ge₂H₅OF + 4 H₂O", "free_energy_at_25_C_kJ_per_mol": {"ωB97M-V": -358.8, "PBE0-D3(BJ)": -358.5, "r²SCAN-D4": -362.1, "LC-ωPBE-D3(BJ)": -358.2, "ωB97M-V in C-PCM": -353.6}, "energy_without_thermal_terms_by_ωB97M-V_kJ_per_mol": -419.1, "centre": "Ge2", "centre's_charge": 1.09, "centre's_neighbours": [{"atoms": "Ge2–H4", "group": "H(O), which leaves", "length_ang": 2.35, "bond_order": 0, "charge": 0.38}, {"atoms": "Ge2–F1", "group": "F", "length_ang": 1.827, "bond_order": 0.55, "charge": -0.59, "hydrogen_bonds_accepted": 1}, {"atoms": "Ge2–Ge3", "group": "GeH₃", "length_ang": 2.439, "bond_order": 0.94, "charge": 0.28}, {"atoms": "Ge2–O6", "group": "OH", "length_ang": 1.798, "bond_order": 0.8, "charge": -0.85, "hydrogen_bonds_accepted": 1}, {"atoms": "Ge2–H10", "group": "H", "length_ang": 1.534, "bond_order": 0.92, "charge": -0.09}]}], "barrier": {"at_25_C_kJ_per_mol": {"ωB97M-V": 144.0, "PBE0-D3(BJ)": 130.3, "r²SCAN-D4": 101.1, "LC-ωPBE-D3(BJ)": 163.8, "ωB97M-V in C-PCM": 153.7}, "range_over_the_methods_kJ_per_mol": 62.7, "that_range_as_percent_of_ωB97M-V's_barrier": 44, "by_ωB97M-V_it_runs": "from the separate reactants to saddle 2", "its_parts_by_ωB97M-V_kJ_per_mol": {"energy_in_a_vacuum": 78.7, "the_continuum": 12.5, "zero_point_energy": 0.1, "thermal_enthalpy": 0.2, "minus_T_times_entropy": 52.6}, "the_same_rise_by_the_structures'_B3LYP-D4_kJ_per_mol": 131.2}, "rates": [{"celsius": 25, "barrier_by_ωB97M-V_kJ_per_mol": 144.0, "log10_of_the_rate_per_second_with_1_mol_per_L_of_etchant": {"ωB97M-V": -12.4, "PBE0-D3(BJ)": -10.0, "r²SCAN-D4": -4.9, "LC-ωPBE-D3(BJ)": -15.9, "ωB97M-V in C-PCM": -14.1}, "log10_of_the_dilute_rate_constant_from_the_separate_reactants_by_ωB97M-V_L_per_mol_s": -12.4}, {"celsius": 80, "barrier_by_ωB97M-V_kJ_per_mol": 154.1, "log10_of_the_rate_per_second_with_1_mol_per_L_of_etchant": {"ωB97M-V": -9.9, "PBE0-D3(BJ)": -7.9, "r²SCAN-D4": -3.6, "LC-ωPBE-D3(BJ)": -12.9, "ωB97M-V in C-PCM": -11.4}}], "another_path": {"mechanism": "oxidation in one step", "points": ["the reactants' complex", {"point": "saddle 3", "what": "Between the two ends of its descents, Ge2–O7 forms, H4–O5 forms, Ge2–H4 breaks, O5–O6 breaks, H17 moves from O7 to O8, H18 moves from O8 to O9 and H21 moves from O9 to O6.", "unstable_mode_per_cm": "863i", "that_mode_mostly_changes": ["H4–O5", "Ge2–H4"], "free_energy_at_25_C_kJ_per_mol": {"ωB97M-V": 171.7, "PBE0-D3(BJ)": 137.1, "r²SCAN-D4": 92.7, "LC-ωPBE-D3(BJ)": 197.6, "ωB97M-V in C-PCM": 172.1}, "energy_without_thermal_terms_by_ωB97M-V_kJ_per_mol": 126.5, "centre": "Ge2", "centre's_charge": 0.79, "centre's_neighbours": [{"atoms": "Ge2–H4", "group": "H, which leaves", "length_ang": 1.667, "bond_order": 0.58, "charge": 0.03}, {"atoms": "Ge2–F1", "group": "F", "length_ang": 1.851, "bond_order": 0.52, "charge": -0.64, "hydrogen_bonds_accepted": 0, "angle_from_the_leaving_atom": 94}, {"atoms": "Ge2–Ge3", "group": "GeH₃", "length_ang": 2.44, "bond_order": 0.95, "charge": 0.3, "angle_from_the_leaving_atom": 116}, {"atoms": "Ge2–O7", "group": "OH₂", "length_ang": 2.488, "bond_order": 0.18, "charge": -0.75, "hydrogen_bonds_accepted": 0, "angle_from_the_leaving_atom": 81}, {"atoms": "Ge2–H10", "group": "H", "length_ang": 1.537, "bond_order": 0.93, "charge": -0.08, "angle_from_the_leaving_atom": 112}], "other_changing_bonds": [{"atoms": "H4–O5", "length_ang": 1.309, "bond_order": 0.33}, {"atoms": "O5–O6", "length_ang": 1.802, "bond_order": 0.61}]}, "the products' complex"], "barrier_at_25_C_kJ_per_mol": {"ωB97M-V": 171.7, "PBE0-D3(BJ)": 137.1, "r²SCAN-D4": 92.7, "LC-ωPBE-D3(BJ)": 197.6, "ωB97M-V in C-PCM": 172.1}}, "other_minima": [{"point": "intermediate 2", "what": "an adduct", "molecules": "Ge₂H₇OF + H₂O₂ + 2 H₂O", "free_energy_at_25_C_kJ_per_mol": {"ωB97M-V": 27.0, "PBE0-D3(BJ)": 29.8, "r²SCAN-D4": 25.8, "LC-ωPBE-D3(BJ)": 29.1, "ωB97M-V in C-PCM": 29.4}, "energy_without_thermal_terms_by_ωB97M-V_kJ_per_mol": -30.2, "centre": "Ge2", "centre's_charge": 0.71, "centre's_neighbours": [{"atoms": "Ge2–H4", "group": "H, which leaves", "length_ang": 1.531, "bond_order": 0.94, "charge": -0.09}, {"atoms": "Ge2–F1", "group": "F", "length_ang": 1.904, "bond_order": 0.46, "charge": -0.63, "hydrogen_bonds_accepted": 1, "angle_from_the_leaving_atom": 95}, {"atoms": "Ge2–Ge3", "group": "GeH₃", "length_ang": 2.433, "bond_order": 0.97, "charge": 0.27, "angle_from_the_leaving_atom": 121}, {"atoms": "Ge2–O8", "group": "OH₂", "length_ang": 2.427, "bond_order": 0.2, "charge": -0.75, "hydrogen_bonds_accepted": 0, "angle_from_the_leaving_atom": 79}, {"atoms": "Ge2–H10", "group": "H", "length_ang": 1.533, "bond_order": 0.94, "charge": -0.08, "angle_from_the_leaving_atom": 116}]}], "net_reaction": {"about": "That bond's reaction with the neutral reagent, between separate molecules in the continuum with no explicit water, each at 1 mol/L but for water, which is pure. The path's own products may differ from these, as by taking up water. Against eight measured equilibria, ωB97M-V's net reactions are 28 kJ/mol (109%) too favourable for the four in which HF replaces a borate's OH, and 6 (47%) off on average for the rest.", "smiles": "OO + [F][GeH2][GeH3] >> O + [OH][GeH]([F])[GeH3]", "free_energy_at_25_C_kJ_per_mol": {"ωB97M-V": -375.8, "PBE0-D3(BJ)": -371.1, "r²SCAN-D4": -373.8, "LC-ωPBE-D3(BJ)": -376.3, "CCSD(T)": -386.0, "ωB97M-V in C-PCM": -368.8}, "energy_without_thermal_terms_by_ωB97M-V_kJ_per_mol": -395.1}, "other_saddles_or_held_points": {"about": "These are the structures' own B3LYP-D4 energies, with no thermal terms, above the reactants' complex. None is on the paths above.", "list": [{"between": ["the reactants' complex", "intermediate 2"], "is_a_saddle": false, "energy_kJ_per_mol": 12.3, "changing_bonds_ang": ["Ge–O 3.46"]}, {"between": ["the products' complex", "intermediate 2"], "is_a_saddle": true, "energy_kJ_per_mol": 110.2, "changing_bonds_ang": ["Ge–H 1.69", "Ge–O 2.93", "O–O 1.83"]}]}, "starts_in_the_search": 8530, "series": ["Ge(GeH₃)–H, with H or F on the centre, in which what changes is the number of F groups on the centre", "GeH(GeH₃)F–H with each etchant"], "structures_ang": {"the separate cluster": ["F -2.134 0.991 0.185", "Ge -0.422 1.012 -0.432", "Ge 0.600 -1.042 0.387", "H 0.129 2.326 0.151", "H -0.617 1.112 -1.956", "H 2.052 -1.108 -0.118", "H -0.192 -2.250 -0.141", "H 0.583 -1.040 1.926"], "the reactants' complex": ["F 0.635 -1.515 3.224", "Ge -0.265 -0.621 1.874", "Ge -1.616 -2.420 0.947", "H 0.945 -0.108 1.084", "O -1.512 0.861 0.124", "O -1.721 0.380 -1.217", "O 2.335 1.225 -1.074", "O 0.598 -0.815 -1.825", "O 0.222 2.836 -0.264", "H -0.963 0.461 2.713", "H -0.979 -2.965 -0.344", "H -1.681 -3.556 1.988", "H -3.042 -1.928 0.647", "H 1.276 -0.155 -1.552", "H -0.868 -0.101 -1.427", "H 2.937 1.547 -1.765", "H 1.011 2.342 -0.590", "H 0.713 -1.564 -1.220", "H 2.909 1.007 -0.322", "H -0.912 1.655 -0.013", "H -0.022 3.431 -0.989"], "saddle 1": ["F 2.588 0.355 0.763", "Ge 1.396 -0.257 -0.768", "Ge 0.429 1.983 -0.813", "H 2.606 -0.572 -1.663", "O -0.004 -0.848 -2.140", "O 0.139 -2.260 -2.448", "O -1.536 -0.481 1.691", "O -2.103 -0.617 -0.662", "O 0.740 0.317 2.627", "H 0.938 -1.405 0.149", "H -0.349 2.271 0.485", "H 1.568 3.018 -0.930", "H -0.530 2.179 -2.005", "H -1.305 -0.709 -1.299", "H -0.129 -2.704 -1.621", "H -1.653 -1.371 2.066", "H -0.609 -0.154 1.977", "H -1.747 -0.527 0.553", "H -2.570 0.195 -0.919", "H 0.641 1.214 2.983", "H 1.489 0.373 1.974"], "intermediate 1": ["F 2.448 0.884 0.724", "Ge 1.269 0.278 -0.848", "Ge 0.778 -1.774 0.378", "H 2.489 0.270 -1.786", "O -0.091 -0.064 -2.306", "O 0.018 -1.415 -2.824", "O -1.663 0.543 1.582", "O -2.249 0.213 -0.820", "O 0.521 1.539 2.331", "H 0.526 1.614 -0.675", "H 1.795 -2.876 0.005", "H 0.883 -1.543 1.899", "H -0.636 -2.309 0.071", "H -1.466 0.074 -1.442", "H 0.613 -1.301 -3.586", "H -1.706 -0.339 1.992", "H -0.727 0.961 1.824", "H -1.849 0.427 0.539", "H -2.725 0.986 -1.162", "H 0.463 2.507 2.350", "H 1.310 1.324 1.753"], "saddle 2": ["F -1.334 -2.327 2.616", "Ge -0.430 -1.600 1.132", "Ge -1.937 0.237 0.606", "H 0.919 -1.350 1.988", "O 1.701 -0.259 -1.115", "O 1.320 -0.806 0.467", "O -0.157 -1.514 -2.482", "O 0.969 2.249 -0.919", "O 1.526 1.711 1.690", "H -0.430 -2.871 0.268", "H -3.399 -0.206 0.807", "H -1.734 0.665 -0.861", "H -1.640 1.436 1.525", "H 1.002 -0.744 -1.662", "H -1.008 -1.142 -2.195", "H -0.118 -1.338 -3.436", "H 1.400 0.711 -1.083", "H 1.094 2.275 0.062", "H 0.008 2.297 -1.050", "H 0.761 1.792 2.281", "H 1.486 0.782 1.362"], "the products' complex": ["F 0.163 -2.152 -0.425", "Ge -0.790 -1.053 -1.531", "Ge 0.868 0.045 -2.944", "H -1.049 0.903 -0.254", "O -0.050 2.249 0.003", "O -1.596 0.079 -0.392", "O -2.014 -0.528 2.250", "O 0.655 -1.277 2.186", "O 1.859 1.093 1.557", "H -1.892 -1.996 -2.032", "H 0.213 1.290 -3.562", "H 1.311 -0.940 -4.036", "H 2.049 0.437 -2.045", "H 0.371 2.506 -0.831", "H -1.967 -0.357 1.278", "H -0.288 -1.037 2.352", "H -2.634 -1.267 2.348", "H 1.444 0.237 1.842", "H 0.620 -1.684 1.299", "H 2.043 1.572 2.379", "H 0.684 1.880 0.561"], "saddle 3": ["F 1.457 -3.125 -1.475", "Ge 0.254 -2.320 -0.321", "Ge -1.742 -2.081 -1.704", "H 1.175 -0.942 -0.142", "O 1.662 0.271 -0.071", "O 2.436 1.893 0.061", "O -1.156 -1.109 1.332", "O -0.822 1.375 0.250", "O 0.591 3.401 1.336", "H 0.411 -3.271 0.876", "H -2.879 -2.888 -1.057", "H -2.111 -0.592 -1.766", "H -1.428 -2.618 -3.111", "H 0.755 0.690 -0.023", "H 3.153 1.593 0.645", "H -0.733 -1.139 2.204", "H -1.117 -0.162 1.056", "H -0.504 2.225 0.647", "H -1.313 1.606 -0.553", "H 0.565 4.273 0.916", "H 1.347 2.921 0.901"], "intermediate 2": ["F -2.716 -0.920 0.256", "Ge -1.243 -0.959 -0.951", "Ge -0.805 1.432 -1.028", "H -0.385 -1.899 -0.099", "O 1.417 1.344 2.202", "O 1.113 -0.032 1.913", "O -1.491 -0.090 2.516", "O 0.718 -1.193 -2.360", "O 2.534 -0.650 -0.428", "H -1.977 -1.616 -2.126", "H -1.027 1.942 -2.466", "H 0.652 1.730 -0.629", "H -1.757 2.174 -0.071", "H 1.307 1.777 1.334", "H 0.126 -0.082 2.094", "H -1.779 0.815 2.711", "H -2.035 -0.370 1.745", "H 0.790 -0.533 -3.068", "H 1.458 -0.990 -1.727", "H 1.998 -0.478 0.379", "H 3.101 -1.402 -0.197"]}, "run_times": ["search by a learned potential (OrbMol-v2) plus a model of solvation, 2 runs (13 to 21 atoms): 121 to 916 s each on 16 vCPUs (AMD EPYC, Intel Xeon).", "convergence of saddles, with the descents to their ends, by B3LYP-D4 in C-PCM water, in PySCF, 6 runs (21 atoms): 55 to 732 s each on 8 vCPUs (AMD EPYC).", "relaxation of the lowest candidates by B3LYP-D4 in C-PCM water, in PySCF, 5 runs (21 atoms): 223 to 743 s each on 8 vCPUs (AMD EPYC, Intel Xeon).", "vibrations by B3LYP-D4 in C-PCM water, in PySCF, 7 runs (21 atoms): 295 to 608 s each on 16 vCPUs (AMD EPYC, Intel Xeon).", "def2-TZVPD single points in PySCF, in four functionals in SMD water, and in ωB97M-V also in C-PCM and a vacuum, 13 runs (3 to 21 atoms): 18 to 585 s each on 4 vCPUs (AMD EPYC, Intel Xeon).", "search by a learned potential (OrbMol-v2) plus a model of solvation, 4 runs (3 to 9 atoms): 10 to 151 s each on 4 vCPUs (AMD EPYC).", "relaxation of the lowest candidates by B3LYP-D4 in C-PCM water, in PySCF, 5 runs (3 to 13 atoms): 17 to 130 s each on 4 vCPUs (AMD EPYC).", "vibrations by B3LYP-D4 in C-PCM water, in PySCF, 5 runs (3 to 13 atoms): 7 to 184 s each on 4 vCPUs (AMD EPYC, Intel Xeon)."]}